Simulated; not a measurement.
{"formula": "MnTeS", "space_group": "P2/m", "property": "plasma frequency and Fermi velocity", "method": {"name": "r²SCAN+rVV10", "program": "The DFT code and BoltzTraP2 26.3.1", "known_error": "In our tests on 28 metals, its plasma frequencies missed the measured ones by 13% in the median and were mostly too high, most of all in the magnets Fe and FeSn, at 1.7 and 2.6 times the measured."}, "notes": ["BoltzTraP2 interpolated the bands from 2091 irreducible k-points. The sums over the Fermi surface are at 300 K, without spin–orbit coupling. The plasma frequency is Drude's, unscreened. All electrons are taken to have one mean free path λ, which isn't calculated. Correlations that make electrons heavier are left out.", "These are the figures of the magnetic order that is given, and can change much with that order.", "The remaining notes are on the crystal's structure and ground state.", "Without a U, r²SCAN+rVV10 can turn an insulating sulfide or selenide with moments into a metal, as r²SCAN did GaV₄S₈ in our tests, though most such metals had no gap in HSE06 either.", "r²SCAN+rVV10 can give a metal moments that are too large, or that the real one lacks, and can choose the wrong order.", "r²SCAN's large moments on Mn made several metals' volumes over 5% too large in our tests."], "structure": {"cell": {"a": 6.058, "b": 3.436, "c": 6.359, "beta": 92.54}, "sites": [["Mn", "1a", 0, 0, 0], ["Mn", "1f", 0, 0.5, 0.5], ["Te", "2m", 0.2994, 0, 0.6789], ["S", "2n", 0.1898, 0.5, 0.1835]], "relaxed_in": "r²SCAN+rVV10", "starting_structure": "a calculated one from the Alexandria database"}, "values": {"plasma_frequency_eV": 3.52, "rms_fermi_velocity_1e5_m_per_s": 5.84, "resistivity_times_mean_free_path_1e-16_ohm_m2": 25.2, "lowest_plasma_frequency_eV": 2.25, "highest_plasma_frequency_eV": 4.56, "resistivity_times_mean_free_path_along_best_axis_1e-16_ohm_m2": 16.4, "resistivity_times_mean_free_path_along_worst_axis_1e-16_ohm_m2": 46.9, "spin_polarisation_of_current_percent": 45}, "ground_state": {"method": "r²SCAN+rVV10", "program": "dft", "energy_above_hull_meV_per_atom": 139, "magnetic_order": "ferromagnetic"}, "notes_on_the_results": {"notes": ["The plasma frequency is 4.56 eV along b, 3.36 at 2° from [10−1] and 2.25 along [101], with a root mean square of 3.52.", "The resistivity times λ is 16.4 × 10⁻¹⁶ Ω m² along b, 27.2 at 10° from [10−1] and 46.9 at 8° from [101], with a harmonic mean of 25.2.", "The mean plasma frequency is 3.00 eV for the majority spin and 1.85 eV for the minority spin, which add in squares. In these sums the two spins have 0.25 and 0.05 states per eV and atom, with root-mean-square velocities of 5.46 and 7.40 × 10⁵ m/s. With one relaxation time, the current's spin polarisation is 45%, in favour of the majority spin.", "The remaining notes are on the crystal's structure and ground state.", "The crystal's relaxation began in space group C2/m with 6 atoms in the primitive cell, and didn't keep that symmetry.", "Another structure of this formula, one built by analogy with a form of ReTeS, in space group F-43m, lies 24 meV per atom below the crystal."]}, "run_times": {"this_property": ["r²SCAN+rVV10 single point with band energies, 7 runs (6 atoms, 640 k-points, spin-polarised): from 14 s (bands at 282 k-points) to 49 s (bands at 786 k-points) on 16 vCPUs, summing to 3.0 min.", "BoltzTraP2, band interpolation and Boltzmann transport, 3 runs (6 atoms, 10 bands): from 7 s (282 irreducible k-points) to 26 s (2,091 irreducible k-points) on 4 vCPUs (AMD EPYC), summing to 42 s.", "Together these used 51 vCPU-minutes."]}}